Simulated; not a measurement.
{"formula": "Ba2InO3F", "space_group": "P4/nmm", "property": "dielectric response", "method": {"name": "r²SCAN perturbation theory, at 0 K", "program": "dft", "known_error": "In our tests against measurements, in r²SCAN, electronic permittivities of main-group and closed-shell compounds were typically 4% too high (65 crystals), and static ones from 20 to 40 were 16% off (20, mostly measured at room temperature)."}, "notes": ["The indices and the reflectance, at normal incidence, hold well below the gap and above the vibrations, and the polarisability is by Clausius and Mossotti's relation. A single permittivity is a mean over directions, and the single index and the reflectance follow from the mean electronic permittivity. The principal indices are listed lowest first, and the birefringence is their spread.", "Tensors have x along a and y in the plane of a and b, and a Born tensor is that of the atom at its site's listed position, with a row for each direction of the field. An element's sites are numbered in the structure's order.", "The listed frequencies are harmonic, at Γ and transverse, with each degenerate set given once. Stability away from Γ wasn't calculated.", "The remaining notes are on the crystal's structure and ground state.", "The gap in r²SCAN is typically 20 to 30% too narrow, by our tests."], "structure": {"origin_choice": 2, "cell": {"a": 4.178, "c": 13.922}, "sites": [["Ba", "2c", 0.25, 0.25, 0.1021], ["Ba", "2c", 0.25, 0.25, 0.3801], ["In", "2c", 0.25, 0.25, 0.7664], ["O", "2c", 0.25, 0.25, 0.918], ["O", "4f", 0.75, 0.25, 0.259], ["F", "2c", 0.25, 0.25, 0.5743]], "relaxed_in": "r²SCAN", "starting_structure": "a calculated one from the Materials Project"}, "values": {"static_permittivity": 20.2, "electronic_permittivity": 3.61, "ionic_permittivity": 16.6, "refractive_index": 1.9, "principal_refractive_indices": [1.868, 1.915, 1.915], "birefringence": 0.047, "reflectance_below_the_gap": 0.096, "electronic_polarisability_Å3_per_formula_unit": 13.5, "static_permittivity_tensor": [[23.0, 0, 0], [0, 23.0, 0], [0, 0, 14.6]], "electronic_permittivity_tensor": [[3.67, 0, 0], [0, 3.67, 0], [0, 0, 3.49]], "born_charges_e": [{"site": "Ba1", "mean": 2.51, "tensor": [[2.49, 0, 0], [0, 2.49, 0], [0, 0, 2.56]]}, {"site": "Ba2", "mean": 2.73, "tensor": [[2.51, 0, 0], [0, 2.51, 0], [0, 0, 3.16]]}, {"site": "In", "mean": 3.11, "tensor": [[3.45, 0, 0], [0, 3.45, 0], [0, 0, 2.42]]}, {"site": "O1", "mean": -2.25, "tensor": [[-2.12, 0, 0], [0, -2.12, 0], [0, 0, -2.51]]}, {"site": "O2", "mean": -2.29, "tensor": [[-2.28, 0, 0], [0, -2.82, 0], [0, 0, -1.78]]}, {"site": "F", "mean": -1.51, "tensor": [[-1.23, 0, 0], [0, -1.23, 0], [0, 0, -2.07]]}], "infrared_active_frequencies_cm-1": [68, 99, 100, 124, 149, 162, 223, 259, 355, 561, 583], "permittivity_that_each_adds": [1.57, 6.72, 1.18, 0.99, 0.62, 1.02, 1.63, 2.29, 0.17, 0.1, 0.3], "other_optical_frequencies_cm-1": [42, 75, 100, 107, 135, 142, 159, 182, 211, 212, 225, 260, 407, 533, 583], "highest_polar_longitudinal_frequency_cm-1": 633}, "ground_state": {"method": "r²SCAN", "program": "dft", "energy_above_hull_meV_per_atom": 0, "magnetic_order": "none"}, "notes_on_the_results": {"notes": ["Of the 16.6 that the ions add to the mean permittivity, 6.72 comes from the vibration at 99 cm⁻¹ (kinetic energy 61% F and 24% Ba), 2.29 from that at 259 cm⁻¹ (90% O) and 1.63 from that at 223 cm⁻¹ (54% F, 26% Ba and 12% O). The lowest vibration that adds 0.1 or more is at 68 cm⁻¹ (97% Ba), and adds 1.57. The polar vibrations' mean frequency, weighted by what each adds and taken over inverse squares, is 111 cm⁻¹.", "The lowest optical vibration's kinetic energy is 62% Ba and 27% In, and the highest one's 94% O.", "The structure's symmetry forbids piezoelectricity."]}, "run_times": {"this_property": ["r²SCAN DFPT Γ-point phonons, permittivity and Born charges with their ground state (14 atoms, 36 k-points, 48-point k-mesh for the field's response in a reduced basis): 16 min on 4 vCPUs (Intel Xeon Platinum 8488C)."]}}